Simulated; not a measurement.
{"formula": "CaZnVF6", "space_group": "P-31c", "property": "electronic permittivity and Born charges", "method": {"name": "HSE06 perturbation theory, with the ions held, on the structure from r²SCAN+U (U = 1 eV on V), in its magnetic order", "program": "dft", "known_error": "In our tests of HSE06 on 15 magnetic insulators, beside four in which it gave no value or didn't finish, the electronic permittivity was typically 6% from the measured one, and no crystal's mean error was much over 10%, except in two compounds of Eu, whose values were 20 and 51% too high."}, "notes": ["The indices and the reflectance, at normal incidence, hold well below the gap and above the vibrations, and the polarisability is by Clausius and Mossotti's relation. A single permittivity is a mean over directions, and the single index and the reflectance follow from the mean electronic permittivity. The principal indices are listed lowest first, and the birefringence is their spread.", "Tensors have x along a and y in the plane of a and b, and a Born tensor is that of the atom at its site's listed position, with a row for each direction of the field.", "The structure's stability wasn't tested in HSE06.", "The remaining notes are on the crystal's structure and ground state.", "In our tests on five chlorides and bromides, the gap in r²SCAN with a U was up to 1.5 eV too narrow. We have tested no fluoride, whose gap may be several eV too narrow.", "r²SCAN+U can choose the wrong magnetic order, or give one to a crystal that really has none."], "caution": "The crystal's structure or ground state is in some doubt; see the notes after the results.", "structure": {"cell": {"a": 5.331, "c": 9.693}, "sites": [["Ca", "2b", 0, 0, 0], ["Zn", "2c", "1/3", "2/3", 0.25], ["V", "2d", "2/3", "1/3", 0.25], ["F", "12i", 0.0074, 0.3512, 0.1367]], "relaxed_in": "r²SCAN+U (U = 1 eV on V)", "starting_structure": "a calculated one from the Alexandria database"}, "values": {"electronic_permittivity": 2.18, "refractive_index": 1.48, "principal_refractive_indices": [1.455, 1.486, 1.486], "birefringence": 0.031, "reflectance_below_the_gap": 0.037, "electronic_polarisability_Å3_per_formula_unit": 8.03, "electronic_permittivity_tensor": [[2.21, 0, 0], [0, 2.21, 0], [0, 0, 2.12]], "born_charges_e": [{"site": "Ca", "mean": 2.44, "tensor": [[2.37, 0, 0], [0, 2.37, 0], [0, 0, 2.59]]}, {"site": "Zn", "mean": 2.2, "tensor": [[2.36, 0, 0], [0, 2.36, 0], [0, 0, 1.89]]}, {"site": "V", "mean": 1.98, "tensor": [[2.15, 0, 0], [0, 2.15, 0], [0, 0, 1.66]]}, {"site": "F", "mean": -1.1, "tensor": [[-1.23, -0.06, 0.22], [-0.06, -1.06, -0.29], [0.23, -0.31, -1.02]]}]}, "ground_state": {"method": "r²SCAN+U", "program": "dft", "energy_above_hull_meV_per_atom": 27, "magnetic_order": "ferromagnetic", "kind_of_order_is_decided_in_this_method": false}, "notes_on_the_results": {"notes": ["The remaining notes are on the crystal's structure and ground state.", "The magnetic order is undecided, since the lowest states are too close to rank with confidence.", "The gap depends on the order: in r²SCAN+U and on the same k-points, another state, with opposed spins and no net moment, has a gap that is 0.09 eV wider."]}, "run_times": {"this_property": ["HSE06 single point (18 atoms, 32 k-points, spin-polarised): 51 s on 16 vCPUs (Intel Xeon).", "HSE06 DFPT permittivity and Born charges with their ground state (18 atoms, 32 k-points, further k-points of its own for the field's response, spin-polarised): 4.9 min on 32 vCPUs (Intel Xeon).", "Together these used 2.8 vCPU-hours."]}}